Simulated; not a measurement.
{"formula": "Mn2O(PO4)", "space_group": "P-1", "property": "magnetic ordering temperature, exchange couplings and magnons", "method": {"name": "r²SCAN+U (U = 1.7 eV on Mn) fit to collinear orders' energies, with a classical Monte Carlo", "program": "The DFT code and UppASD 6.0.2", "known_error": "On oxides and fluorides with a U it was mostly too low, and came within a quarter of the measured ordering temperature for 7 of 9 in our first test but only 1 of 11 in a second, where it gave 0.1 to 2 times the measured one, and it was far too high for a ferromagnetic iodide."}, "notes": ["The couplings are from the energies of collinear orders, with the relaxed crystal held. 25 runs were made, in cells of up to 32 atoms. The k-meshes have 24 to 60 points.", "The Curie–Weiss temperature is much rougher than an ordering temperature, and can have the wrong sign where couplings compete.", "A coupling's neighbours are the number of such pairs that an atom of its first site has, on average.", "With a U the couplings and magnons may still be too strong. Classical spins order too low, which can hide that in the temperature.", "An element's sites are numbered as they come in the structure.", "The remaining notes are on the crystal's structure and ground state.", "In our tests on oxides, the gap in r²SCAN with a U missed measured ones by 0.5 eV on average, and was about as often too wide as too narrow.", "r²SCAN+U can choose the wrong magnetic order, or give one to a crystal that really has none."], "caution": "Some of these results are doubtful; see the notes after them.", "structure": {"cell": {"a": 5.008, "b": 6.431, "c": 6.83, "alpha": 110.97, "beta": 100.85, "gamma": 104.27}, "sites": [["Mn", "2i", 0.1342, 0.0493, 0.2469], ["Mn", "2i", 0.3383, 0.7409, 0.8775], ["P", "2i", 0.3259, 0.6134, 0.3138], ["O", "2i", 0.0819, 0.3873, 0.2804], ["O", "2i", 0.2012, 0.729, 0.1748], ["O", "2i", 0.2734, 0.0434, 0.9636], ["O", "2i", 0.4237, 0.4529, 0.7607], ["O", "2i", 0.4366, 0.7825, 0.5595]], "relaxed_in": "r²SCAN+U (U = 1.7 eV on Mn)", "starting_structure": "a calculated one from the Materials Project"}, "values": {"neel_temperature_K": 43, "mean_field_temperature_K": 223, "curie_weiss_temperature_K": 114, "model_keeps_the_order": true, "magnon_bandwidth_meV": 51, "fastest_magnon_speed_km_per_s": 3.7, "mean_spins_with_what_they_induce_μB": {"Mn1": 5.0, "Mn2": 4.0}, "chief_couplings": [{"pair": "Mn2–Mn2", "distance_Å": 2.98, "neighbours": 1, "spins": "parallel", "J_meV": -13.7}, {"pair": "Mn1–Mn2", "distance_Å": 3.07, "neighbours": 1, "spins": "opposed", "J_meV": -6.6}, {"pair": "Mn1–Mn2", "distance_Å": 3.12, "neighbours": 1, "spins": "parallel", "J_meV": 17.8}, {"pair": "Mn1–Mn2", "distance_Å": 3.12, "neighbours": 1, "spins": "opposed", "J_meV": -4.0}, {"pair": "Mn1–Mn2", "distance_Å": 3.86, "neighbours": 1, "spins": "parallel", "J_meV": 32.2}, {"pair": "Mn1–Mn1", "distance_Å": 3.15, "neighbours": 1, "spins": "opposed", "J_meV": -3.7}, {"pair": "Mn1–Mn1", "distance_Å": 4.13, "neighbours": 1, "spins": "opposed", "J_meV": -2.5}]}, "ground_state": {"method": "r²SCAN+U", "program": "dft", "energy_above_hull_meV_per_atom": 33, "magnetic_order": "antiferromagnetic"}, "notes_on_the_results": {"notes": ["They are fitted to E = −Σ J e·e over pairs of unit vectors, so a positive J favours parallel spins. There are 8 couplings, out to 4.5 Å, which take in those of longer bonds. Of the couplings, 1 is too small to tell from none, and taken as none. The fit misses the energies by 0.40 meV per spin, where those energies span 62 meV per spin.", "All of one atom's couplings add up to: Mn1 +66.9, Mn2 +47.0 meV. In such a sum each counts as positive where it favours this order. In the model, parallel spins lie 14 meV per spin above this order, with the structure held.", "In the model this order is stable against every small turn, so no spiral, canting or other order lies lower.", "In one direction its order has next to no stiffness, since its layers or chains are hardly coupled or since couplings cancel, and a lone layer or chain of such spins never quite orders. So the Monte Carlo's figure is only an estimate: the temperature at which the order spreads across the finite sample that was simulated, or across one of its layers. Whether and where the real crystal orders would depend on its anisotropy and on quantum fluctuations, which are left out.", "The magnons are from linear spin-wave theory without anisotropy. The long waves' speed in the slowest direction couldn't be settled.", "With the same couplings, quantum spins that all had one S would have mean-field and Curie–Weiss temperatures (S + 1)/S times as large as these classical ones. But the model's moments differ in size, and if the real spins do too, no such factor holds.", "The remaining notes are on the crystal's structure and ground state.", "Another structure of this formula, one from the Materials Project in space group P-1 too but with its atoms arranged differently, lies 32 meV per atom below the crystal."]}, "run_times": {"this_property": ["r²SCAN+U single point, 25 runs (spin-polarised): from 11 s (32 atoms, 36 k-points) to 41 s (32 atoms, 32 k-points) on 16 vCPUs, summing to 8.6 min.", "UppASD, classical Heisenberg Monte Carlo temperature scan with the model's ground state and spin waves (8 spins and 22 couplings per cell, supercells of some thousands of spins): 41 s on 16 vCPUs (AMD EPYC).", "Together these used 2.5 vCPU-hours."]}}